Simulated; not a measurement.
{"formula": "La2YGa4", "space_group": "Immm", "property": "magnetic moments under pressure", "method": {"name": "r²SCAN, from cells of slightly less and more volume with the shape and atoms relaxed, at 0 K", "program": "dft", "known_error": "In our tests of r²SCAN on three strongly magnetic metals, the net moment's fall with pressure was within 12% of the measured one in two of them, but three times too small in YFe₂, and in 29 crystals whose d ln m/d ln V was 1 or more, another meta-GGA found no magnetic order in half, and typically differed by a factor of two in the rest."}, "caution": "The crystal's structure or ground state is in some doubt; see the notes after the results.", "values": {"log_moment_slope_with_log_volume": 1.7, "hydrostatic_bulk_modulus_GPa": 56.8}, "structure": {"cell": {"a": 4.197, "b": 4.365, "c": 19.144}, "sites": [["La", "4i", 0, 0, 0.1851], ["Y", "2b", 0, 0.5, 0.5], ["Ga", "4i", 0, 0, 0.366], ["Ga", "4j", 0.5, 0, 0.4371]], "relaxed_in": "r²SCAN", "starting_structure": "a calculated one from the Alexandria database"}, "ground_state": {"method": "r²SCAN", "program": "dft", "energy_above_hull_meV_per_atom": 53, "magnetic_order": "ferromagnetic", "kind_of_order_is_decided_in_this_method": false}, "notes_on_the_results": {"notes": ["With 2% less and more volume (steps of 0.02 in ln V), and the shape and atoms relaxed, in the same magnetic order, the pressure changes by +1.17 and −1.10 GPa, which is a bulk modulus of 56.8 GPa. Each 1% of volume changes a by 0.29%, b by 0.42% and c by 0.29%.", "The integral of the spin density's size, which is 0.16 μB per atom, changes by −3.67% when squeezed and by +3.12% when stretched, so d ln m/d ln V is 1.70. The net moment changes by −0.042 and +0.036 μB per formula unit.", "The remaining notes are on the crystal's structure and ground state.", "The magnetic order is undecided, since a rougher run with opposed spins, which are slight within the atomic spheres, ended near or below parallel spins and wasn't followed up. DFT often gives a metal weak moments that the real one lacks, so this one's may not be real."]}, "run_times": {"this_property": ["r²SCAN relaxation in a fixed cell, 6 runs (7 atoms, 512 k-points, spin-polarised): from 36 s (2 steps) to 99 s (4 steps) on 16 vCPUs (Intel Xeon), summing to 5.3 min."]}}